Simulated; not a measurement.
{"what": "Modifying a surface, as before an etch: NH₂ replaced by Cl, on GaN(0001), with NH₂ on three in four of the top Ga atoms and NH₃ on the rest", "coverage": "9 exchanges in the cell, which is 8.6 per nm², or 3/4 for each (1×1) cell of the unreconstructed face", "series": "The coverage changes, through 1, 3, 6 and 9 in the cell.", "method": "Plane-wave PAW DFT in our DFT code, with a smooth cutoff centred on 570 eV, a Γ-centred 2×2 mesh, a dipole correction, and Gaussian smearing of 0.02 eV, extrapolated to zero. Slabs and gases were relaxed in r²SCAN+rVV10. RPBE, rev-vdW-DF2 and HSE06 are single points on the r²SCAN+rVV10 structures and lattice, and of those only rev-vdW-DF2 has dispersion. The cell keeps the untreated lattice, so a modified layer can be strained. Energies have no zero-point, thermal or spin–orbit terms, and none is a barrier. Each slab's energy had a search for lower electronic states, spin-polarised ones included (a lighter one in HSE06). Each gas is the lowest of a few shapes, in each functional's own lowest spin, which needn't be the measured ground state.", "starting_surface": "Ga₄₈H₃₆N₆₀, over 104.9 Å². The slab was cut from the bulk crystal, with 4 bilayers, and H on three in four of the back's N atoms, which fills its bands. The lowest 2 bilayers and those H are held. The best arrangements from annealing with the learned potential PET-MAD-S were at most 0.01 eV lower in DFT. The slab is undoped, so the field of the crystal's spontaneous polarisation isn't screened by carriers.", "search": "Basin hopping with short anneals, on the learned potentials PET-MAD-XS and PET-MAD-S (1.6), which have no spin, tried 17,127 structures, with the added atoms on the surface, in its bonds and beneath it. The lowest structures on like materials, at a lower coverage (repeated at other sites) and with other added elements were also tried here, first on a learned potential. The surface's own atoms could move, but none was added or lost beyond the exchange, which fixes only the net composition. A structure didn't count if a molecule had come off (but for a hydride that hydrogen bonds hold), if two like added atoms had bonded, if one lay among the held atoms, or if it stood over 6 Å above the starting top. DFT calculated 16 of them and relaxed 4, with PET-MAD-S choosing the optimiser's steps. The lowest in this cell needn't be the real surface's form, nor one that it can reach.", "known_errors": "This surface's values haven't been checked against measurements. On elemental metals, r²SCAN+rVV10 overbound 14 measured adatoms by a mean 12% of their bonds (0.41 eV), and RPBE erred by 5%. Against nine measured enthalpies of reactions among main-group gases, the bare electronic energies were off by a mean 2% (0.16 eV) in r²SCAN+rVV10, 8% in RPBE, 5% in rev-vdW-DF2 and 2% in HSE06. Against four of tungsten's fluorides, which also lack spin–orbit coupling, r²SCAN+rVV10 overbound by a mean 7% (0.9 eV). Removal energies haven't been checked against measurements, and aren't etch rates. They can jump by several eV between coverages, with how well the hole heals. Of about 1,600 whose remaining atoms another calculation also reached, a fifth were over 10% lower with the rest in its lowest known form. RPBE's removal energies can be far below the others'. In one test each on Si, TiN and HfO₂, relaxing the slabs in RPBE at its own volume raised them by 1, 5 and 19% (up to 0.65 eV), which closed under a fifth of that difference. A second search, twice as hard and from another seed, ended over 0.05 eV a cell above or below the first in 3 of 78 plain overlayers, and in 33 of 76 rebuilt layers. Those 33 differed by a median 3% of the mean reaction energy (0.04 eV), and four by over 10%. On the same structures and one k-point, VASP differed from our DFT code by a mean 0.7% in both 173 reaction energies (0.01 eV) and 100 removal energies (0.03 eV).", "lowest_structure_in_r²SCAN+rVV10": "The added atoms lie on the surface, and break none of its back bonds.", "reaction_energies_eV (negative is downhill)": [{"reaction": "NH₂(surface) + HCl(g) → Cl(surface) + NH₃(g)", "mean_from_the_starting_surface": {"r²SCAN+rVV10": -0.84, "RPBE": -0.76, "rev-vdW-DF2": -0.79, "HSE06": -0.82}, "methods_on_its_sign": "they agree", "mean_from_6_to_9_in_the_cell": {"r²SCAN+rVV10": -0.52, "RPBE": -0.44, "rev-vdW-DF2": -0.47, "HSE06": -0.49}}, {"reaction": "NH₂(surface) + 1/2 Cl₂(g) → Cl(surface) + 1/2 N₂(g) + H₂(g)", "mean_from_the_starting_surface": {"r²SCAN+rVV10": -0.8, "RPBE": -0.86, "rev-vdW-DF2": -0.81, "HSE06": -0.69}, "methods_on_its_sign": "they agree"}], "taking_off_an_atom": {"about": "The energy to take one atom of the surface into the gas, alone or with ligands from within 5 Å. PET-MAD-S ranked up to 12 unlike atoms that have enough within that reach, mostly with only their own and the nearest others, and DFT relaxed what the easiest of those left behind. That had no further search, so each value is an upper bound on its reaction's energy in this cell. A lone atom was taken from a modified site. Bonds and moves are net changes, since a like atom can drop into the hole. Only these products were tried.", "from_this_surface": [{"leaves_as": "GaCl₃(g)", "its_unpaired_electrons_in_r²SCAN+rVV10": 0, "energy_eV": {"r²SCAN+rVV10": 4.91, "RPBE": 1.7, "rev-vdW-DF2": 4.34, "HSE06": 3.58}, "methods_on_the_sign": "they agree", "bonds_cut": {"Ga–N": 3, "Ga–Cl": 2}, "its_ligands": "It had 1 of its 3 ligands, and took 2 from other atoms.", "atoms_tried": 11, "largest_move_of_the_rest_Å": 1.15}]}, "the_modified_layer": {"about": "All in r²SCAN+rVV10, as means over each group. For the surface's own atoms, two numbers are the values before and after the modification. Bonds are judged by distance. A back bond joins two of the starting surface's atoms, other than H and terminal groups, and counts as broken once it's 25% longer or another atom has gone into it. ICOHP (more negative for a stronger covalent bond, and not a bond energy) and the bond order ICOBI come from our DFT code's own, still provisional projection, and compare only between bonds of the same elements. Bader's charges are left out where their basins are in doubt. Löwdin's depend on the projection, and show only trends.", "added_atoms": [{"atoms": "9 Cl, bonded to 1 Ga", "height_over_those_Å": 2.18, "Bader_charge_e": -0.61, "Löwdin_charge_e": -0.26, "Cl–Ga": {"length_Å": 2.179, "range_Å": [2.13, 2.21], "ICOHP_eV": -6.62, "ICOBI": 0.81}}], "lowest_and_highest_added_atom_over_the_starting_top_Å": [-0.28, -0.27], "mean_distance_to_the_nearest_like_added_atom_Å": {"Cl": 3.13}, "the_surface's_atoms": [{"atoms": "9 Ga, bonded to 1 Cl of the added atoms", "rise_Å": 0.0, "Bader_charge_e": [1.68, 1.66], "change_of_Löwdin_charge_e": -0.08, "back_bonds_an_atom": {"before": 3.0, "kept": 3.0}, "kept_back_bonds": {"to": "N", "length_Å": [1.943, 1.945], "ICOHP_eV": [-5.71, -5.58], "ICOBI": [0.672, 0.66]}}], "broken_back_bonds_in_the_cell": 0}, "levels_eV": {"about": "The edges are the highest filled and lowest empty levels on the mesh, from the vacuum over the top face. The whole slab's are often states of its untreated back, so the upper half's take only levels with a third or more of their weight above about the starting slab's middle, and can jump by 1 eV or more as a level crosses that share. They are a thin slab's, which may be surface states, and aren't the bulk's ionisation energy or electron affinity.", "edges": {"r²SCAN+rVV10": {"before": {"whole_slab": [-5.29, -2.61], "upper_half": [-5.29, -1.78]}, "after": {"whole_slab": [-6.45, -4.53], "upper_half": [-6.45, -3.64]}}, "HSE06": {"before": {"whole_slab": [-5.84, -2.39], "upper_half": [-5.84, -1.61]}, "after": {"whole_slab": [-7.05, -4.33], "upper_half": [-7.05, -3.49]}}}, "rise_of_the_vacuum_level_over_the_held_atoms'_potential": {"r²SCAN+rVV10": 1.92, "RPBE": 1.85, "rev-vdW-DF2": 1.82, "HSE06": 1.95}}, "other_structures": {"others_that_r²SCAN+rVV10_relaxed_to_within_0.01_to_0.2_eV_a_cell": 2, "some_with_other_sites_or_bonds (which needn't be the next lowest)": [{"r²SCAN+rVV10_energy_above_this_one_eV_a_cell": 1.6, "added_atoms": "8 Cl bonded to 1 Ga; 1 Cl bonded to 2 Ga, with at least one of those over 0.6 Å above it. Broken bonds of the surface's own: 3."}]}, "structure": {"about": "Relaxed in r²SCAN+rVV10, in Cartesian Å, and without its 81 deepest atoms.", "cell": [[11.006, 0.0, 0.0], [-5.503, 9.531, 0.0], [0.0, 0.0, 31.0]], "added": ["Cl 10.07 1.60 13.56", "Cl 1.87 6.33 13.56", "Cl 7.30 6.30 13.56", "Cl 1.80 3.23 13.55", "Cl 4.62 1.65 13.55", "Cl 7.37 3.16 13.55", "Cl 4.52 7.95 13.55", "Cl -3.65 9.52 13.55", "Cl -0.85 7.90 13.55"], "others": ["H 8.15 0.49 13.69", "H 1.81 8.58 13.69", "H -0.10 5.25 13.69", "H -0.94 3.82 13.69", "H 5.42 4.28 13.69", "H 3.75 4.28 13.68", "H 4.59 5.73 13.68", "H 6.48 0.49 13.67", "H -1.76 5.27 13.67", "N 4.59 4.76 13.34", "N 7.32 0.00 13.34", "N -0.93 4.78 13.33", "Ga -3.67 9.53 11.42", "Ga -0.92 7.95 11.38", "Ga -3.67 6.36 11.38", "Ga 1.83 3.17 11.37", "Ga 4.58 1.58 11.37", "Ga 4.60 7.95 11.37", "Ga -0.91 1.59 11.37", "Ga 1.83 9.53 11.37", "Ga 4.59 4.76 11.37", "Ga -0.92 4.77 11.36", "Ga 7.34 3.17 11.36", "Ga 1.84 6.35 11.35", "N 6.42 4.76 10.73", "N 0.92 7.94 10.73", "N 9.17 0.00 10.73", "N -1.84 6.35 10.73", "N 3.67 3.18 10.73", "N -1.83 3.18 10.73", "N 0.91 4.77 10.73", "N 3.67 6.35 10.73", "N 6.42 1.58 10.73", "N 0.92 1.59 10.73", "N -1.83 9.53 10.72", "N -4.59 7.94 10.72"]}, "run_times": ["r²SCAN+rVV10 relaxation of the starting surface in our DFT code, with other functionals' single points (144 atoms): 469 s on 16 vCPUs (AMD EPYC).", "r²SCAN+rVV10 relaxations of a gas in our DFT code, with other functionals' single points, 6 runs (2 to 4 atoms): 29 to 291 s each on 8 vCPUs (AMD EPYC).", "r²SCAN+rVV10 relaxations with the treatment undone, in our DFT code (144 atoms): 908 s on 16 vCPUs (Intel Xeon).", "HSE06 single points in our DFT code, from r²SCAN+rVV10's states, 2 runs (126 to 144 atoms): 39 to 69 s each on one H100.", "basin hopping on the learned potentials PET-MAD-XS and PET-MAD-S (1.6), 2 runs (126 atoms): 4,558 to 6,330 s each on 16 vCPUs (AMD EPYC).", "r²SCAN+rVV10 relaxations of a coverage's candidates in our DFT code, with other functionals' single points (126 atoms): 2,816 s on 16 vCPUs (Intel Xeon).", "relaxations with a learned potential, and not DFT, 5 runs (126 atoms): 1 s each on one shared H100.", "r²SCAN+rVV10 relaxations of the surfaces that products leave behind, in our DFT code, with other functionals' single points (122 atoms): 2,503 s on 16 vCPUs (Intel Xeon)."]}